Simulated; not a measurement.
{"series": "surface segregation, as the dopant changes (its sublattice: anion sites; crystal: GaSb; face: (110); cover: none)", "what_changes": "the dopant", "about": "These values are gathered from the members' own records, and the series may have further members that aren't given here. A pair of members is compared in the methods that have both. The methods disagree on it if two put it in opposite orders, each by more than any stated margin, and it's otherwise too close to tell if one is within that margin. Signs are counted likewise. A percentage is null where the mean size is within the margin. Agreement between methods doesn't show that they're right.", "quantities": [{"quantity": "the segregation energy from a deep layer to the lowest site in the outermost layer of the atoms that it replaces, with any cover left in place, in eV", "methods_and_checks": ["Plane-wave PAW DFT on slabs in the DFT code, with no zero-point terms. The structures were relaxed with r²SCAN+rVV10, and any other method is a single point on those. This sort of step missed our check against measurements. Against 6 measured segregation enthalpies on Si(001) and Ge(001), r²SCAN+rVV10 was off by 0.29 eV on average (53% of their mean size), and too low in 4. On the same structures the error was 0.30 eV (53%) in HSE06-D3(BJ), 0.26 eV (47%) in rev-vdW-DF2, 0.28 eV (51%) in RPBE. Of 9 differences over 0.3 eV between those cases, r²SCAN+rVV10 had the right sign in 8, and was off by 0.39 eV (72%) on average. The references are all one laboratory's, from growth that may not have reached equilibrium, and no compound was checked. RPBE has no dispersion term, so can put a state that dispersion binds, as it does a large adsorbed molecule, far too high. The methods' agreement is therefore also counted without it. "], "members": [{"member": "As", "r²SCAN+rVV10": 0.07, "HSE06-D3(BJ)": 0.02, "rev-vdW-DF2": 0.11, "RPBE": 0.11}, {"member": "Bi", "r²SCAN+rVV10": -0.3, "HSE06-D3(BJ)": -0.3, "rev-vdW-DF2": -0.29, "RPBE": -0.31}, {"member": "C", "note": "The program warned of one of its states in HSE06-D3(BJ).", "r²SCAN+rVV10": 0.09, "HSE06-D3(BJ)": -0.17, "rev-vdW-DF2": 0.44, "RPBE": 0.34}, {"member": "N", "r²SCAN+rVV10": -0.75, "HSE06-D3(BJ)": -0.92, "rev-vdW-DF2": -0.47, "RPBE": -0.54}, {"member": "O", "note": "Its own record lists a doubt.", "r²SCAN+rVV10": -1.21, "HSE06-D3(BJ)": -1.42, "rev-vdW-DF2": -1.1, "RPBE": -1.14}, {"member": "P", "r²SCAN+rVV10": 0.15, "HSE06-D3(BJ)": 0.08, "rev-vdW-DF2": 0.23, "RPBE": 0.21}, {"member": "S", "note": "Its own record lists a doubt. On a finer k-mesh, r²SCAN+rVV10 gives -0.79 eV.", "r²SCAN+rVV10": -0.89, "HSE06-D3(BJ)": -1.09, "rev-vdW-DF2": -0.59, "RPBE": -0.63}, {"member": "Se", "note": "Its own record lists a doubt. On a finer k-mesh, r²SCAN+rVV10 gives -0.72 eV.", "r²SCAN+rVV10": -0.81, "HSE06-D3(BJ)": -0.99, "rev-vdW-DF2": -0.52, "RPBE": -0.53}, {"member": "Si", "note": "The program warned of one of its states in HSE06-D3(BJ).", "r²SCAN+rVV10": 0.48, "HSE06-D3(BJ)": 0.17, "rev-vdW-DF2": 0.72, "RPBE": 0.71}, {"member": "Te", "note": "Its own record lists a doubt. On a finer k-mesh, r²SCAN+rVV10 gives -0.73 eV. The program warned of one of its states in HSE06-D3(BJ).", "r²SCAN+rVV10": -0.83, "HSE06-D3(BJ)": -1.0, "rev-vdW-DF2": -0.5, "RPBE": -0.47}], "agreement": {"margin": 0.03, "all methods but RPBE": {"on_each_member's_sign": {"agree": 8, "disagree": 1, "too_close_to_tell": 1}, "on_each_pair's_order": {"agree": 41, "disagree": 2, "too_close_to_tell": 2}}, "all methods": {"on_each_member's_sign": {"agree": 8, "disagree": 1, "too_close_to_tell": 1}, "on_each_pair's_order": {"agree": 40, "disagree": 3, "too_close_to_tell": 2}}, "HSE06-D3(BJ) against r²SCAN+rVV10": {"on_each_member's_sign": {"agree": 8, "disagree": 1, "too_close_to_tell": 1}, "on_each_pair's_order": {"agree": 43, "disagree": 0, "too_close_to_tell": 2}, "mean_difference": -0.162, "mean_absolute_difference_as_percent_of_the_mean_size": 29.0, "mean_absolute_difference_in_changes_between_members_as_percent_of_their_mean_size": 16.8}, "rev-vdW-DF2 against r²SCAN+rVV10": {"on_each_member's_sign": {"agree": 10, "disagree": 0}, "on_each_pair's_order": {"agree": 41, "disagree": 1, "too_close_to_tell": 3}, "mean_difference": 0.203, "mean_absolute_difference_as_percent_of_the_mean_size": 36.4, "mean_absolute_difference_in_changes_between_members_as_percent_of_their_mean_size": 22.4}, "RPBE against r²SCAN+rVV10": {"on_each_member's_sign": {"agree": 10, "disagree": 0}, "on_each_pair's_order": {"agree": 40, "disagree": 2, "too_close_to_tell": 3}, "mean_difference": 0.175, "mean_absolute_difference_as_percent_of_the_mean_size": 31.7, "mean_absolute_difference_in_changes_between_members_as_percent_of_their_mean_size": 21.8}}}, {"quantity": "the segregation energy from a deep layer to the lowest site in the second outermost layer of the atoms that it replaces, with any cover left in place, in eV", "methods_and_checks": ["Plane-wave PAW DFT on slabs in the DFT code, with no zero-point terms. The structures were relaxed with r²SCAN+rVV10, and any other method is a single point on those. This sort of step missed our check against measurements. Against 6 measured segregation enthalpies on Si(001) and Ge(001), r²SCAN+rVV10 was off by 0.29 eV on average (53% of their mean size), and too low in 4. On the same structures the error was 0.30 eV (53%) in HSE06-D3(BJ), 0.26 eV (47%) in rev-vdW-DF2, 0.28 eV (51%) in RPBE. Of 9 differences over 0.3 eV between those cases, r²SCAN+rVV10 had the right sign in 8, and was off by 0.39 eV (72%) on average. The references are all one laboratory's, from growth that may not have reached equilibrium, and no compound was checked. RPBE has no dispersion term, so can put a state that dispersion binds, as it does a large adsorbed molecule, far too high. The methods' agreement is therefore also counted without it. "], "members": [{"member": "As", "r²SCAN+rVV10": -0.05, "HSE06-D3(BJ)": -0.06, "rev-vdW-DF2": -0.02, "RPBE": -0.02}, {"member": "Bi", "r²SCAN+rVV10": -0.03, "HSE06-D3(BJ)": -0.02, "rev-vdW-DF2": -0.04, "RPBE": -0.04}, {"member": "C", "note": "The program warned of one of its states in HSE06-D3(BJ).", "r²SCAN+rVV10": -0.33, "HSE06-D3(BJ)": -0.39, "rev-vdW-DF2": -0.21, "RPBE": -0.22}, {"member": "N", "r²SCAN+rVV10": -0.59, "HSE06-D3(BJ)": -0.66, "rev-vdW-DF2": -0.46, "RPBE": -0.46}, {"member": "O", "note": "Its own record lists a doubt.", "r²SCAN+rVV10": -0.67, "HSE06-D3(BJ)": -0.73, "rev-vdW-DF2": -0.57, "RPBE": -0.63}, {"member": "P", "r²SCAN+rVV10": -0.09, "HSE06-D3(BJ)": -0.12, "rev-vdW-DF2": -0.05, "RPBE": -0.05}, {"member": "S", "note": "Its own record lists a doubt. On a finer k-mesh, r²SCAN+rVV10 gives -0.29 eV.", "r²SCAN+rVV10": -0.4, "HSE06-D3(BJ)": -0.48, "rev-vdW-DF2": -0.24, "RPBE": -0.26}, {"member": "Se", "note": "Its own record lists a doubt. On a finer k-mesh, r²SCAN+rVV10 gives -0.25 eV.", "r²SCAN+rVV10": -0.35, "HSE06-D3(BJ)": -0.44, "rev-vdW-DF2": -0.18, "RPBE": -0.19}, {"member": "Si", "note": "The program warned of one of its states in HSE06-D3(BJ).", "r²SCAN+rVV10": 0.01, "HSE06-D3(BJ)": -0.03, "rev-vdW-DF2": 0.07, "RPBE": 0.06}, {"member": "Te", "note": "Its own record lists a doubt. On a finer k-mesh, r²SCAN+rVV10 gives -0.26 eV. The program warned of one of its states in HSE06-D3(BJ).", "r²SCAN+rVV10": -0.36, "HSE06-D3(BJ)": -0.49, "rev-vdW-DF2": -0.13, "RPBE": -0.12}], "agreement": {"margin": 0.03, "all methods but RPBE": {"on_each_member's_sign": {"agree": 7, "disagree": 0, "too_close_to_tell": 3}, "on_each_pair's_order": {"agree": 35, "disagree": 2, "too_close_to_tell": 8}}, "all methods": {"on_each_member's_sign": {"agree": 7, "disagree": 0, "too_close_to_tell": 3}, "on_each_pair's_order": {"agree": 35, "disagree": 2, "too_close_to_tell": 8}}, "HSE06-D3(BJ) against r²SCAN+rVV10": {"on_each_member's_sign": {"agree": 8, "disagree": 0, "too_close_to_tell": 2}, "on_each_pair's_order": {"agree": 38, "disagree": 0, "too_close_to_tell": 7}, "mean_difference": -0.056, "mean_absolute_difference_as_percent_of_the_mean_size": 20.1, "mean_absolute_difference_in_changes_between_members_as_percent_of_their_mean_size": 17.1}, "rev-vdW-DF2 against r²SCAN+rVV10": {"on_each_member's_sign": {"agree": 7, "disagree": 0, "too_close_to_tell": 3}, "on_each_pair's_order": {"agree": 38, "disagree": 0, "too_close_to_tell": 7}, "mean_difference": 0.103, "mean_absolute_difference_as_percent_of_the_mean_size": 36.5, "mean_absolute_difference_in_changes_between_members_as_percent_of_their_mean_size": 31.5}, "RPBE against r²SCAN+rVV10": {"on_each_member's_sign": {"agree": 7, "disagree": 0, "too_close_to_tell": 3}, "on_each_pair's_order": {"agree": 39, "disagree": 0, "too_close_to_tell": 6}, "mean_difference": 0.093, "mean_absolute_difference_as_percent_of_the_mean_size": 33.0, "mean_absolute_difference_in_changes_between_members_as_percent_of_their_mean_size": 31.6}}}]}